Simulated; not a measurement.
{"formula": "LiBaCu2P2", "space_group": "P-3m1", "property": "orbital make-up of the electronic states", "method": {"name": "r²SCAN, with Löwdin's projections of the states", "program": "our DFT code", "known_error": "In our tests on 61 crystals, our DFT code and VASP agreed within 0.05 eV on a centre and 1 point on a share nine times in ten, but another choice of orbitals often changes a share by 10 to 60% of itself, and typically moves a centre by 0.1 eV, or by 0.3 for an early metal's d and 0.7 for a metal's p."}, "notes": ["Our DFT code projects the states on free atoms' orbitals, made orthogonal by Löwdin's method, and our own script averages over energy, so counts and shares are approximate.", "A shell's centre is the mean energy of the middle 80% of its filled states, over all its element's atoms, and its marks are the means around their 10% and 90% points. Its count includes its share of the bonds, so a formally empty shell has one too.", "Energies are from the Fermi level, and states are counted down to −12 eV, or −17 for Ba 5p and P 3p. A shell may have gaps between its marks, so its centre is a mean and needn't be a level. Weight in a distant band can pull a mark far out, and the centre too.", "Densities of states are of both spins, and are converged to about 5%, except beside narrow peaks and in dips. Those at the Fermi level are averaged over about 0.1 eV, so beside a steep edge they take in its tail.", "The rest of the states lies in shells that aren't named, such as most elements' outer s, or in no orbital, as between the atoms. Most metals' empty p shells aren't projected on, so their neighbours' counts and shares take in part of that weight.", "The empty d shell of Ba is projected on for the shares, and not for the counts.", "The d shell of Ba is wide enough to take in part of the neighbours' states, so its weight at the Fermi level can be too high.", "These states are calculated without spin–orbit coupling, which would split Ba 5p."], "structure": {"cell": {"a": 4.055, "c": 7.434}, "sites": [["Li", "1a", 0, 0, 0], ["Ba", "1b", 0, 0, 0.5], ["Cu", "2d", "1/3", "2/3", 0.1374], ["P", "2d", "1/3", "2/3", 0.8021]], "relaxed_in": "r²SCAN", "starting_structure": "a calculated one, made by putting other elements into a structure from the Materials Project or the Crystallography Open Database and relaxing it with the learned potential PET-OMat"}, "values": {"filled_shells": {"Ba 5p": {"electrons_per_atom": 6.0, "centre_eV": -13.28, "lower_mark_eV": -13.8, "upper_mark_eV": -11.9}, "Cu 3d": {"electrons_per_atom": 9.7, "centre_eV": -3.05, "lower_mark_eV": -4.2, "upper_mark_eV": -1.8}, "P 3p": {"electrons_per_atom": 4.5, "centre_eV": -2.93, "lower_mark_eV": -5.2, "upper_mark_eV": -0.5}}, "states_at_the_fermi_level_per_eV_per_atom": 0.41, "mean_states_per_eV_per_atom_in_ranges_from_the_fermi_level": {"−1.5 to 0 eV": 0.51, "−0.3 to 0 eV": 0.51, "0 to 0.3 eV": 0.31, "0 to 1.5 eV": 0.14}, "shares_at_the_fermi_level_percent": {"P 3p": 56, "Cu 3d": 23, "Ba 5d": 12, "the rest": 8}, "states_at_the_fermi_level_per_eV_per_atom_of_its_element": {"Ba 5d": 0.3, "Cu 3d": 0.28, "P 3p": 0.69}}, "ground_state": {"method": "r²SCAN", "program": "our DFT code", "energy_above_hull_meV_per_atom": 21, "magnetic_order": "none"}, "notes_on_the_results": {"notes": ["Within 1.5 eV of the Fermi level the density of states, per eV and atom and averaged over about 0.1 eV, is highest (0.59) at −0.60 eV. Within 1.5 eV of the Fermi level it is lowest (0.033) at +0.95 eV."]}, "run_times": {"this_property": ["Our DFT code, r²SCAN single point with density of states, 2 runs (6 atoms, 500 k-points, 3,249-point k-mesh for the density of states): 6 to 11 s each on 16 vCPUs.", "Of these, the runs added for the analysis of the shells (methods run: r²SCAN) used 2.9 vCPU-minutes.", "Of these, the runs added for the analysis of the Fermi level (methods run: r²SCAN) used 96 vCPU-seconds.", "A calculation may also rest on runs that weren't added for it."]}}